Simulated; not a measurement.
{"formula": "Cu5Zn2Si", "space_group": "I4/mmm", "property": "orbital make-up of the electronic states", "method": {"name": "r²SCAN, with Löwdin's projections of the states", "program": "our DFT code", "known_error": "In our tests on 61 crystals, our DFT code and VASP agreed within 0.05 eV on a centre and 1 point on a share nine times in ten, but another choice of orbitals often changes a share by 10 to 60% of itself, and typically moves a centre by 0.1 eV, or by 0.3 for an early metal's d and 0.7 for a metal's p."}, "notes": ["Our DFT code projects the states on free atoms' orbitals, made orthogonal by Löwdin's method, and our own script averages over energy, so counts and shares are approximate.", "A shell's centre is the mean energy of the middle 80% of its filled states, over all its element's atoms, and its marks are the means around their 10% and 90% points. Its count includes its share of the bonds, so a formally empty shell has one too.", "In our tests against measurement (in arXiv:1505.05245 and arXiv:2007.11150), r²SCAN put the d states of Zn and Cd 1.6 to 3.2 eV too high.", "Energies are from the Fermi level, and states are counted down to −12 eV, or −17 for Zn 3d and Si 3p. A shell may have gaps between its marks, so its centre is a mean and needn't be a level. Weight in a distant band can pull a mark far out, and the centre too.", "Densities of states are of both spins, and are converged to about 5%, except beside narrow peaks and in dips. Those at the Fermi level are averaged over about 0.1 eV, so beside a steep edge they take in its tail."], "caution": "Some of these results are doubtful; see the notes after them.", "structure": {"cell": {"a": 3.744, "c": 13.73}, "sites": [["Cu", "2a", 0, 0, 0], ["Cu", "8g", 0, 0.5, 0.1205], ["Zn", "4e", 0, 0, 0.2472], ["Si", "2b", 0, 0, 0.5]], "relaxed_in": "r²SCAN", "starting_structure": "a calculated one from the Alexandria database"}, "values": {"filled_shells": {"Cu 3d": {"electrons_per_atom": 9.8, "centre_eV": -3.62, "lower_mark_eV": -5.1, "upper_mark_eV": -2.5}, "Zn 3d": {"electrons_per_atom": 10.0, "centre_eV": -7.93, "lower_mark_eV": -8.4, "upper_mark_eV": -7.2}, "Si 3p": {"electrons_per_atom": 3.5, "centre_eV": -4.45, "lower_mark_eV": -7.7, "upper_mark_eV": -0.7}}, "states_at_the_fermi_level_per_eV_per_atom": 0.25, "mean_states_per_eV_per_atom_in_ranges_from_the_fermi_level": {"−1.5 to 0 eV": 0.31, "−0.3 to 0 eV": 0.25, "0 to 0.3 eV": 0.23, "0 to 1.5 eV": 0.23}, "shares_at_the_fermi_level_percent": {"Si 3p": 24, "Cu 3d": 21, "Zn 3d": 1, "the rest": 54}, "states_at_the_fermi_level_per_eV_per_atom_of_its_element": {"Cu 3d": 0.085, "Zn 3d": 0.006, "Si 3p": 0.49}}, "ground_state": {"method": "r²SCAN", "program": "our DFT code", "energy_above_hull_meV_per_atom": 27, "magnetic_order": "none"}, "notes_on_the_results": {"notes": ["Within 1.5 eV of the Fermi level the density of states, per eV and atom and averaged over about 0.1 eV, is highest (0.47) at the lower end of that range. Within 1.5 eV of the Fermi level it is lowest (0.20) at the upper end of that range.", "The rest of the states lies in shells that aren't named, such as most elements' outer s, or in no orbital, as between the atoms. At the Fermi level it is so large that the named shells are a poor description. Most metals' empty p shells aren't projected on, so their neighbours' counts and shares take in part of that weight."]}, "run_times": {"this_property": ["Our DFT code, r²SCAN single point with density of states (8 atoms, 10×10×10 k-mesh, 18×18×18 k-mesh for the density of states): 17 s on 16 vCPUs (AMD EPYC)."]}}